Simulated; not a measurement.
{"molecule": "TaF3Cl2", "what": "The cross section and rate for the ionisation of dichlorotrifluorotantalum by electrons, with its polarisability, in the gas", "formula": "Cl2F3Ta", "about": "Each species is calculated as one molecule in vacuum, in its lowest form found. Molecules are chosen to fill series, and some have never been made.", "series": ["The ions of MF3Cl2, in the gas", "The ions of TaFₙCl2, in the gas", "The ions of TaF₅₋ₙClₙ, in the gas", "The ions of TaF3Clₙ, in the gas"], "method": {"structure": "The lowest form found of the neutral, a singlet, from starts that the learned potential OrbMol-v2 proposed. It was relaxed in ωB97X-D3(BJ), in PySCF.", "cross_section": "The binary-encounter-Bethe (BEB) model of Kim and Rudd (Phys. Rev. A 50, 3954), a formula with no fitted constant, on the binding and kinetic energies of Hartree–Fock orbitals from PySCF 2.15.1. Those are in def2-TZVP. The level with the largest share (59%) of the orbital that ωB97X-D3(BJ)'s ion lacks is moved to ωB97M-V's vertical ionisation energy, as is any that lies above that, and the others keep Hartree–Fock's energies, which are often too deep. The rates depend strongly on those levels, so they're rougher than the peak. It's the total over all the ions that a collision gives, but leaves out excitation followed by autoionisation. Orbitals of like energies are listed together. Atoms beyond Ne have that basis uncontracted, and SBKJC core potentials, after Huo and Kim (Chem. Phys. Lett. 319, 576). Ionisation from those cores is left out.", "on_G₀W₀'s_levels": "The same sum, on ωB97X-D3(BJ)'s orbitals in that basis, with their binding energies from PySCF's G₀W₀ (density-fitted, by analytic continuation), and with no level moved. Each estimates a band of the photoelectron spectrum, without spin–orbit coupling, though beyond about 20 eV a real band often breaks up into satellites. Levels that DFT puts deeper than 40 eV only keep DFT's energies, and are marked so. A level's make-up is Löwdin's, in the free atoms' orbitals.", "dipole_and_polarisability": "ωB97M-V without its VV10 term, in PySCF, with all electrons in x2c-TZVPPall and diffuse functions. The polarisability is the electronic part alone, from the dipole in small static fields."}, "checks_against_measurements": ["On 1 measured peak cross section of a transition metal's compound, BEB on Hartree–Fock's levels is off by 0.30 Å² (2.0%), but that is too few to judge. BEB on G₀W₀'s levels is off by 9.7%.", "The rates, and the cross sections away from the peak, aren't checked.", "On 23 measured first photoelectron bands of transition metals' compounds (mostly closed shells), G₀W₀ is off by a mean of 0.25 eV (2.6%) and at most 0.7 eV, which passes the limit of 5% that was set beforehand. Their deeper levels aren't checked.", "On 16 measured polarisabilities (of hydrides, halides, three metallocenes and OsO4), ωB97M-V is off by a mean of 0.31 Å³ (3.6%), which passes the limit of 6% that was set beforehand, as do its trends. It had no case like this one, so this counts as unchecked."], "vertical_ionisation_energy_eV": {"ωB97M-V": 12.7, "PBE0-D3(BJ)": 12.29, "r²SCAN-D4": 11.96, "B2GP-PLYP-D3(BJ)": 12.66, "CCSD(T)": 12.73}, "Hartree–Fock_orbitals_[binding_eV,kinetic_eV,electrons]": [[13.8, 24.0, 2], [13.9, 30.2, 2, "moved to the ionisation energy"], [14.0, 26.5, 2], [14.5, 25.0, 2], [15.4, 32.3, 2], [16.2, 26.4, 2], [17.8, 87.3, 4], [18.0, 80.4, 4], [19.0, 74.1, 4], [19.9, 76.8, 4], [20.6, 78.7, 2], [30.6, 16.0, 4], [42.0, 108.0, 2], [43.4, 104.8, 4], [54.7, 47.4, 6], [93.5, 36.2, 2], [716.0, 1013.4, 6]], "BEB_cross_section_Å²": {"15 eV": 0.356, "20 eV": 2.22, "30 eV": 5.97, "50 eV": 9.62, "70 eV": 10.9, "100 eV": 11.2, "200 eV": 9.69, "500 eV": 6.09, "1000 eV": 3.81}, "its_peak": {"eV": 94, "Å²": 11.2}, "BEB_rate_coefficient_for_Maxwellian_electrons_m³_per_s": {"kT = 2 eV": {"value": 5.9e-17, "with_the_methods'_highest_and_lowest_ionisation_energies": [5.8e-17, 7.1e-17]}, "kT = 3 eV": {"value": 8.1e-16, "with_the_methods'_highest_and_lowest_ionisation_energies": [8.1e-16, 9.1e-16]}, "kT = 5 eV": {"value": 8e-15, "with_the_methods'_highest_and_lowest_ionisation_energies": [8e-15, 8.5e-15]}, "kT = 10 eV": {"value": 5.6e-14, "with_the_methods'_highest_and_lowest_ionisation_energies": [5.6e-14, 5.8e-14]}}, "on_G₀W₀'s_levels": {"G₀W₀_levels_[binding_eV,kinetic_eV,electrons,make-up]": [[12.8, 35.6, 2, "82% Cl 3p"], [12.9, 25.3, 2, "96% Cl 3p"], [13.0, 30.4, 2, "90% Cl 3p"], [13.4, 29.3, 2, "85% Cl 3p"], [14.2, 42.6, 2, "65% Cl 3p, 24% F 2p"], [14.9, 35.2, 2, "62% Cl 3p"], [15.1, 90.6, 2, "97% F 2p"], [15.5, 73.4, 4, "82% F 2p"], [15.5, 85.9, 2, "93% F 2p"], [16.4, 66.0, 2, "70% F 2p, 21% Ta 5d"], [16.6, 72.6, 2, "79% F 2p"], [17.3, 69.8, 2, "78% F 2p, 20% Ta 5d"], [17.3, 80.4, 2, "84% F 2p"], [17.8, 79.3, 2, "81% F 2p"], [25.6, 16.1, 4, "90% Cl 3s"], [36.0, 110.4, 2, "96% F 2s"], [37.0, 106.2, 4, "86% F 2s"], [49.1, 46.7, 6, "96% Ta 5p", "DFT's"], [83.5, 36.6, 2, "98% Ta 5s", "DFT's"], [674.4, 1012.9, 6, "100% F 1s", "DFT's"]], "BEB_cross_section_Å²": {"15 eV": 0.613, "20 eV": 3.28, "30 eV": 7.59, "50 eV": 11.6, "70 eV": 13.0, "100 eV": 13.2, "200 eV": 11.3, "500 eV": 7.02, "1000 eV": 4.36}, "its_peak": {"eV": 90, "Å²": 13.3}, "BEB_rate_coefficient_for_Maxwellian_electrons_m³_per_s": {"kT = 2 eV": 9.3e-17, "kT = 3 eV": 1.2e-15, "kT = 5 eV": 1.1e-14, "kT = 10 eV": 7.2e-14}, "agreement": "Its first level, at 12.82 eV, is 1% above ωB97M-V's vertical ionisation energy without its spin–orbit shift. Its peak is 18% above that on Hartree–Fock's levels, and its rate at kT = 3 eV is 48% above theirs."}, "in_ωB97M-V": {"dipole_moment_D": 0.62, "mean_polarisability_Å³": 10.2}, "atoms_in_ωB97X-D3(BJ)_Å": "Ta 0.000 0.000 0.000; F 1.235 1.409 0.108; F 0.961 -0.845 1.335; F -1.157 -1.478 -0.001; Cl 0.485 -0.321 -2.195; Cl -1.716 1.405 0.484", "run_times": ["ωB97X-D3(BJ) relaxations of a neutral species, with its vibrations, and its single points in four functionals and with spin–orbit coupling, and its ions at that structure, its Hartree–Fock orbitals and its dipole in small fields, in PySCF (6 atoms): 638 s on 8 vCPUs (Intel Xeon).", "ωB97X-D3(BJ) single points of a neutral and its cation, with the neutral's Hartree–Fock orbitals and G0W0 levels, in PySCF (6 atoms): 90 s on 4 vCPUs (Intel Xeon)."]}